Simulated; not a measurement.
{"formula": "V2S3", "space_group": "P2_1/m", "property": "effective masses", "method": {"name": "r²SCAN without spin–orbit coupling or phonons, as the bare bands' conductivity masses, averaged over each edge's carriers at 300 K", "program": "The DFT code and BoltzTraP2 26.3.1", "known_error": "We have no test on magnets or on bands as narrow as its electrons', whose masses depend strongly on the functional, and whose real carriers often hop as small polarons."}, "notes": ["A carrier's mass is the harmonic mean over directions.", "The distance to the next band is the least at one k-point, among the states within 0.1 eV of the edge.", "The moments are held in their order, which a real crystal may have lost at 300 K. Another order, even of nearly the same energy, can halve or double a heavy mass.", "The remaining notes are on the crystal's structure and ground state.", "r²SCAN can choose the wrong magnetic order, or give one to a crystal that really has none."], "caution": "Some of these results are doubtful; see the notes after them.", "values": {"electron_mass_mₑ": 4.4, "electron_masses_by_direction_mₑ": {"along b": 2.3, "at 8° from c": 6.0, "at 8° from the normal to the bc plane": 11}, "electron_density_of_states_mass_mₑ": 4.9, "effective_density_of_conduction_states_at_300_K_per_cm3": 2.7e+20, "distance_to_the_next_conduction_band_of_its_spin_eV": 0.0, "hole_mass_mₑ": 1.8, "hole_masses_by_direction_mₑ": {"along b": 1.2, "at 25° from the normal to the bc plane": 1.6, "at 25° from c": 4.9}, "hole_density_of_states_mass_mₑ": 1.5, "effective_density_of_valence_states_at_300_K_per_cm3": 4.6e+19, "distance_to_the_next_valence_band_of_its_spin_eV": 0.19}, "structure": {"cell": {"a": 5.979, "b": 3.475, "c": 8.516, "beta": 102.98}, "sites": [["V", "2e", 0.115, 0.25, 0.1429], ["V", "2e", 0.2905, 0.25, 0.5097], ["S", "2e", 0.5176, 0.25, 0.3217], ["S", "2e", 0.7473, 0.25, -0.0015], ["S", "2e", 0.961, 0.25, 0.6541]], "relaxed_in": "r²SCAN", "starting_structure": "a calculated one, made by putting other elements into a structure from the Materials Project or the Crystallography Open Database and relaxing it with the learned potential PET-OMat"}, "ground_state": {"method": "r²SCAN", "program": "dft", "energy_above_hull_meV_per_atom": 18, "magnetic_order": "antiferromagnetic"}, "notes_on_the_results": {"notes": ["HSE06 puts a band edge in another valley, so the masses may differ from these.", "The gap of these bands, 0.22 eV, is well under HSE06's, 1.09, but HSE06 can overstate the gaps of such compounds, so either may be the nearer.", "The real crystal may be a metal, without these band edges.", "The magnetic cell is twice as large as the crystal's primitive cell. That folds the bands, so the next band can be the same one, brought from another wavevector.", "The remaining notes are on the crystal's structure and ground state.", "Calculated moments can open a gap as narrow as this crystal's in one that is really a metal, as r²SCAN's do in TaSe₂, though a real gap may also be wider."]}, "run_times": {"this_property": ["r²SCAN single point with band energies, 5 runs (20 atoms, 300 k-points, spin-polarised): from 27 s (bands at 46 k-points) to 60 s (bands at 320 k-points) on 16 vCPUs (AMD EPYC), summing to 3.7 min.", "BoltzTraP2, band interpolation and Boltzmann transport (20 atoms, 14 bands, 520 irreducible k-points): 7 s on 4 vCPUs (Intel Xeon).", "Together these used 60 vCPU-minutes."]}}